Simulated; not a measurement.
{"formula": "PbS3", "space_group": "P2_1/m", "property": "electric field gradients and quadrupole couplings", "method": {"name": "r²SCAN+rVV10", "program": "dft", "known_error": "In our tests on 74 crystals, 83 quadrupole couplings of various elements lay typically 10% from the measured ones, and within 25% four times in five, though small ones can be far off."}, "notes": ["The gradients are for atoms at rest. Vzz is the tensor's principal value of largest size. A coupling is the size of eQVzz/h, for the isotope's tabulated quadrupole moment Q (Stone, IAEA, INDC(NDS)-0833, 2021). A site's number counts its element's sites in the structure's order.", "Spin–orbit coupling is left out, which can move the gradients at and beside Pb. In our tests it moved some heavy elements' by next to nothing, and Bi's in Bi₂Se₃ by over half.", "We haven't compared a gradient at Pb with measurement, so the known error doesn't cover it.", "The remaining notes are on the crystal's structure and ground state.", "The ground state's two gaps alone don't show whether spin–orbit coupling has inverted the bands.", "Without spin–orbit coupling, the gap in r²SCAN+rVV10 of a compound of Pb, Bi or Po can be far wider than the real one, as it is in PbTe and Bi₂Te₃."], "caution": "Some of these results are doubtful; see the notes after them.", "values": {"sites": {"Pb": {"Vzz_1e21_V_per_m2": 19.9, "asymmetry": 0.93}, "S1": {"Vzz_1e21_V_per_m2": 9.52, "asymmetry": 0.1, "Vzz_axis": "towards a neighbouring S", "isotope": "33S", "quadrupole_coupling_size_MHz": 16.0, "highest_NQR_line_MHz": 8.0}, "S2": {"Vzz_1e21_V_per_m2": 9.53, "asymmetry": 0.11, "Vzz_axis": "towards a neighbouring S", "isotope": "33S", "quadrupole_coupling_size_MHz": 16.0, "highest_NQR_line_MHz": 8.01}, "S3": {"Vzz_1e21_V_per_m2": -3.12, "asymmetry": 0.05, "Vzz_axis": "along a (towards a neighbouring Pb)", "isotope": "33S", "quadrupole_coupling_size_MHz": 5.23, "highest_NQR_line_MHz": 2.62}}}, "structure": {"cell": {"a": 5.619, "b": 4.015, "c": 9.341, "beta": 105.21}, "sites": [["Pb", "2e", 0.1986, 0.25, 0.3607], ["S", "2e", 0.3483, 0.25, 0.861], ["S", "2e", 0.6947, 0.25, 0.9429], ["S", "2e", 0.7241, 0.25, 0.4414]], "relaxed_in": "r²SCAN+rVV10", "starting_structure": "a calculated one from the Alexandria database"}, "ground_state": {"method": "r²SCAN+rVV10", "program": "dft", "energy_above_hull_meV_per_atom": 84, "magnetic_order": "none"}, "notes_on_the_results": {"notes": ["By Löwdin's projections, S1's p orbital along the axis of Vzz holds 1.12 electrons, and the two across it 1.48 each on average; S2's p orbital along the axis of Vzz holds 1.12 electrons, and the two across it 1.50 each on average; S3's p orbital along the axis of Vzz holds 1.58 electrons, and the two across it 1.52 each on average. These counts move charge from anions to cations, so they compare only between sites with like neighbours, and to about 0.03 electron. In our tests such counts followed large changes of a gradient, but not always those of about 10%.", "Where the asymmetry is near 1, Vzz's sign and axis say little."]}, "run_times": {"this_property": ["r²SCAN+rVV10 single point with electric field gradients (8 atoms, 180 k-points): 14 s on 4 vCPUs (AMD EPYC).", "r²SCAN+rVV10 single point (8 atoms, 180 k-points): 15 s on 4 vCPUs (AMD EPYC).", "Together these used 1.9 vCPU-minutes."]}}